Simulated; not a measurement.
{"formula": "SrV2O6", "space_group": "C222", "property": "electric field gradients and quadrupole couplings", "method": {"name": "r²SCAN", "program": "dft", "known_error": "In our tests on 74 crystals, 83 quadrupole couplings of various elements lay typically 10% from the measured ones, and within 25% four times in five, though small ones can be far off."}, "notes": ["The gradients are for atoms at rest. Vzz is the tensor's principal value of largest size. A coupling is the size of eQVzz/h, for the isotope's tabulated quadrupole moment Q (Stone, IAEA, INDC(NDS)-0833, 2021). A site's number counts its element's sites in the structure's order.", "The remaining notes are on the crystal's structure and ground state.", "In our tests on thirteen oxides of pentavalent V, the gap in r²SCAN was from 13% narrower than the measured one to 30% wider, and more often wider."], "structure": {"cell": {"a": 8.253, "b": 12.369, "c": 7.64}, "sites": [["Sr", "2a", 0, 0, 0], ["Sr", "4h", 0, 0.1708, 0.5], ["V", "4k", 0.25, 0.25, 0.9222], ["V", "8l", 0.184, 0.4298, 0.2598], ["O", "4j", 0, 0.5, 0.239], ["O", "8l", 0.0865, 0.2373, 0.8015], ["O", "8l", 0.1604, 0.0105, 0.7002], ["O", "8l", 0.1786, 0.3425, 0.4202], ["O", "8l", 0.2435, 0.3702, 0.0547]], "relaxed_in": "r²SCAN", "starting_structure": "a guess, made by putting other elements into another crystal's structure, and relaxing or resizing it with learned potentials"}, "values": {"sites": {"Sr1": {"Vzz_1e21_V_per_m2": 7.29, "asymmetry": 0.15, "isotope": "87Sr", "quadrupole_coupling_size_MHz": 53.8, "highest_NQR_line_MHz": 8.95}, "Sr2": {"Vzz_1e21_V_per_m2": -3.51, "asymmetry": 0.29, "isotope": "87Sr", "quadrupole_coupling_size_MHz": 25.9, "highest_NQR_line_MHz": 4.28}, "V1": {"Vzz_1e21_V_per_m2": -5.1, "asymmetry": 0.21, "Vzz_axis": "at 35° to its shortest bond (to O)", "isotope": "51V", "quadrupole_coupling_size_MHz": 6.42, "highest_NQR_line_MHz": 1.37}, "V2": {"Vzz_1e21_V_per_m2": 3.67, "asymmetry": 0.22, "Vzz_axis": "at 84° to its shortest bond (to O)", "isotope": "51V", "quadrupole_coupling_size_MHz": 4.61, "highest_NQR_line_MHz": 0.983}, "O1": {"Vzz_1e21_V_per_m2": 3.92, "asymmetry": 0.79, "isotope": "17O", "quadrupole_coupling_size_MHz": 2.43, "highest_NQR_line_MHz": 0.665}, "O2": {"Vzz_1e21_V_per_m2": -3.02, "asymmetry": 0.2, "isotope": "17O", "quadrupole_coupling_size_MHz": 1.87, "highest_NQR_line_MHz": 0.557}, "O3": {"Vzz_1e21_V_per_m2": -2.55, "asymmetry": 0.24, "isotope": "17O", "quadrupole_coupling_size_MHz": 1.58, "highest_NQR_line_MHz": 0.468}, "O4": {"Vzz_1e21_V_per_m2": -2.61, "asymmetry": 0.48, "isotope": "17O", "quadrupole_coupling_size_MHz": 1.61, "highest_NQR_line_MHz": 0.465}, "O5": {"Vzz_1e21_V_per_m2": 4.36, "asymmetry": 0.39, "isotope": "17O", "quadrupole_coupling_size_MHz": 2.7, "highest_NQR_line_MHz": 0.787}}}, "ground_state": {"method": "r²SCAN", "program": "dft", "energy_above_hull_meV_per_atom": 0, "magnetic_order": "none"}, "notes_on_the_results": {"notes": ["By Löwdin's projections, V1's d orbitals hold 3.26 electrons, and dxy + dx²−y² − (dxz + dyz)/2 − dz² is −0.22, with z along the axis of Vzz; V2's d orbitals hold 3.28 electrons, and dxy + dx²−y² − (dxz + dyz)/2 − dz² is +0.11, with z along the axis of Vzz. These counts move charge from anions to cations, so they compare only between sites with like neighbours, and to about 0.03 electron. A positive imbalance makes Vzz more positive, but uneven p orbitals, which aren't counted, often outweigh it."]}, "run_times": {"this_property": ["r²SCAN single point with electric field gradients (27 atoms, 5×5×5 k-mesh): 16 s on 16 vCPUs (AMD EPYC).", "r²SCAN single point (27 atoms, 5×5×5 k-mesh): 39 s on 16 vCPUs (AMD EPYC).", "Together these used 15 vCPU-minutes."]}}